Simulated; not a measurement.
{"formula": "AgBi2ScS5", "space_group": "Cmc2_1", "property": "spin–orbit splittings at the band edges", "method": {"name": "r²SCAN with spin–orbit coupling", "program": "dft", "known_error": "In our tests on 11 semiconductors with no atom heavier than tellurium, r²SCAN's split-off energies were typically 5% under the measured ones (in Carrier and Wei, arXiv:cond-mat/0403409), while its gaps are usually too narrow, and its spin splittings have had only one test against measurement (Sakano et al., arXiv:1205.3005)."}, "notes": ["The bands, and so the gap, were made self-consistent with spin–orbit coupling, with no atom moved.", "Coordinates of k are in the reciprocal axes of the conventional cell.", "The remaining notes are on the crystal's structure and ground state.", "r²SCAN puts Cu's and Ag's filled d levels too high, so such a compound's gap is typically 0.6 to 1.1 eV too narrow, and can close.", "With spin–orbit coupling a gap in r²SCAN is usually too narrow, so it needn't be nearer the real one than the gap without."], "structure": {"cell": {"a": 3.892, "b": 16.383, "c": 13.454}, "sites": [["Ag", "4a", 0, 0.0633, 0], ["Bi", "4a", 0, 0.3775, 0.1939], ["Bi", "4a", 0, 0.3945, 0.7905], ["Sc", "4a", 0, 0.2858, 0.4385], ["S", "4a", 0, 0.0089, 0.6615], ["S", "4a", 0, 0.126, 0.4204], ["S", "4a", 0, 0.2152, 0.058], ["S", "4a", 0, 0.2287, 0.795], ["S", "4a", 0, 0.4371, 0.3769]], "relaxed_in": "r²SCAN", "starting_structure": "a calculated one from the Alexandria database"}, "values": {"r²SCAN_gap_without_the_coupling_eV": 1.15, "r²SCAN_gap_with_the_coupling_eV": 0.76, "valence_top_at": "Γ", "conduction_bottom_at": "near k = (0, 0.13, 0)", "valence_spin_splitting_meV": 0, "valence_spin_splitting_coefficient_α_eV_Å": "under 0.05", "conduction_spin_splitting_meV": 72, "conduction_spin_splitting_coefficient_α_eV_Å": 0.78}, "ground_state": {"method": "r²SCAN", "program": "dft", "energy_above_hull_meV_per_atom": 68, "magnetic_order": "none"}, "notes_on_the_results": {"notes": ["Without the coupling, neither edge is a threefold level that lies clear of the other bands, so no split-off energy is given.", "Spins at the valence edge: the band's two branches lie within 1 meV of each other. Near Γ they have no splitting that is linear in k, or one with a coefficient under 0.05 eV Å. The fit gives about 0.040, which is too small to be resolved here.", "Spins at the conduction edge: the band's two branches lie 72 meV apart. The edge lies 0.048 Å⁻¹ from Γ, where time reversal makes them meet, and 18 meV lower than the band there. Near Γ they part by 2αk, with a linear coefficient α of 0.78 eV Å along [0 1 0], 0.13 along [1 0 0], and next to nothing at right angles to both. The spins keep mostly to one axis, along [1 0 0]. Their component along it makes up 99% of their squared length, with each direction of k weighted by its splitting squared. Rashba's pattern makes up 40% of the spins' squared length, with the same weights."]}, "run_times": {"this_property": ["r²SCAN+SOC single point with band energies (18 atoms, 24 k-points, with a search for the band edges over many further k-points): 82 s on 16 vCPUs (AMD EPYC)."]}}